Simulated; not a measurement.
{"formula": "TmAcWO6", "space_group": "P312", "property": "point defect", "of": {"defect": "Gd on Ac's site"}, "method": {"name": "r²SCAN supercell at one k-point, searched from several starting structures in PBEsol, relaxed in VASP, given its energies by single points in our DFT code, corrected for its size, and set against HSE06's band edges, with the 4f electrons of Gd held in the core, as many as Gd³⁺ has, but only in VASP", "program": "VASP 6.6.1 for the supercells' structures, with our DFT code for their energies, our DFT code for the band edges and the permittivity, and pydefect 0.10.1 for the correction", "known_error": "This sort of defect wasn't checked systematically, but donors' levels deeper than 0.1 eV were 0.4 eV from measured ones on average, and anion vacancies' 0.6 eV; any level at which the 4f shell of Gd gains or loses an electron is missing, and so is any charge that needs one, and localised holes were up to 0.8 eV too deep; formation energies were 0.5 eV off for Schottky and Frenkel pairs, nearly all in halides, and a like calculation of neutral oxygen vacancies was 0.8 eV off. All those tests but the oxygen vacancies' had VASP's energies for the supercells, and not our DFT code's. The cells weren't relaxed again in our DFT code, which would usually change the energies only slightly. A capture's relaxation and emission peak are more sensitive to that."}, "notes": ["Charges from +4 to −2 were calculated, in a supercell of 54 atoms whose images lie 9.5 Å apart. There, at one mean-value k-point, away from Γ, VASP relaxed 20 defect structures with PBEsol, and then, with r²SCAN, the best at each charge that the defect held. A relaxation stops, often at its first step in the second functional, once it is predicted to gain under 4 meV more in the first or 8 meV in the second, and that gain is counted. One that runs out of steps may have up to 50 meV left. The size correction (after Kumagai and Oba) uses a static permittivity of 22 to 23 by axis.", "The remaining notes are on the crystal's structure and ground state.", "Tm is calculated as trivalent, with its 4f electrons held in the core, so their moment and levels are left out. Its PAW file is pslibrary's, regenerated with an added f projector that was set by agreement with VASP.", "Tm's empty 4f level may really lie below the conduction band, and narrow the gap.", "The gap in r²SCAN is usually too narrow, unless a real 4f level lies inside it.", "The ground state's values with spin–orbit coupling are our DFT code's without it, plus the changes that VASP finds in r²SCAN, since our DFT code can't add it with our PAW files that hold 4f electrons in the core."], "caution": "Some of these results are doubtful; see the notes after them.", "values": {"host_band_gap_eV": 4.68, "stable_charges": null, "transition_levels": [{"charges": "+2/+1", "above_valence_band_eV": null, "below_conduction_band_eV": null}, {"charges": "+1/0", "above_valence_band_eV": null, "below_conduction_band_eV": null}], "formation_energy_with_fermi_level_at_valence_band_top_eV": {"+2": null, "+1": -0.14, "0": 0.86}, "formation_energy_with_fermi_level_in_mid_gap_eV": 0.86, "growth_for_these_energies": {"favours_the_defect": "most", "chemical_potentials_from_elements_at_0_K_eV": {"Gd": -7.74, "Ac": -7.81}, "in_equilibrium_with": ["the phases into which the crystal would decompose, in its place", "solid Ac₂WO₆ (structure by analogy)", "solid Ac₂W₂O₉ (structure by analogy)", "solid Gd₆WO₁₂ from the Materials Project"]}, "unpaired_electrons_outside_4f_shells": {"+2": null, "+1": 1, "0": 0}, "capture_of_a_carrier": {"charge_before": 1, "captures": "electron", "zero_phonon_line_eV": 3.68, "relaxation_energy_eV": 1.49, "mean_phonon_energy_meV": 40, "huang_rhys_factor": 36.8, "classical_barrier_to_nonradiative_capture_eV": 0.8, "emission_peak_if_radiative_eV": 2.19, "emission_width_at_300_K_eV": 0.72}}, "structure": {"cell": {"a": 5.498, "c": 5.224}, "sites": [["Tm", "1a", 0, 0, 0], ["Ac", "1d", "1/3", "2/3", 0.5], ["W", "1e", "2/3", "1/3", 0], ["O", "6l", 0.3692, 0.0546, 0.7906]], "relaxed_in": "r²SCAN", "starting_structure": "a calculated one from the Alexandria database"}, "ground_state": {"method": "r²SCAN", "program": "our DFT code", "energy_above_hull_meV_per_atom": 65, "magnetic_order_without_4f_moments": "none"}, "notes_on_the_results": {"notes": ["Aligned by the mean electrostatic potential, HSE06's valence-band top lies 0.70 eV below r²SCAN's, and its conduction-band bottom 0.42 eV above r²SCAN's, whose gap is 3.56 eV with the supercell's settings. These values leave out spin–orbit coupling, which narrows the ground state's gap by 0.13 eV. The 4f electrons of Tm are held in the core, so any band edge, level or trapping that they would bring is left out. Unless it is said below, a deep level stays put while those edges move, so its depth changes by that edge's shift.", "The formation energies and levels are from single points in our DFT code with r²SCAN, at the same k-point, on the structures that VASP relaxed: the perfect cell's and the defect's at charges of +4, +3, +2 and 0. The elements' energies are our DFT code's too, as the chemical potentials are. The structures, the spins, the orbitals that decide which states count, the trapped hole's binding and the relaxation that follows a capture are VASP's. So are r²SCAN's own gap and band edges above, and the energy by which the perfect crystal traps a carrier, which therefore compares only roughly with the energies here. In our DFT code, Gd's seven 4f electrons are in the valence, with their spins parallel to any others. Our DFT code holds the 4f electrons of Tm in the core too, with an f projector that was set by agreement with VASP.", "The level (+2/+1) isn't settled, since if the localised hole comes out too deep, it comes out too near the valence band. At the level (+1/0) the hole is localised on a single O (one with 1 Gd, 1 Tm and 1 W neighbours). Its energy is taken from the orbital that it empties, in the distorted cell with that orbital filled, since r²SCAN would spread it out, and moves with the valence-band top from r²SCAN to HSE06.", "At a charge of 0, it has 6 O at 2.40 to 2.45 Å, where Ac had 6 O at 2.54 Å. At a charge of +2, it has 6 O at 2.25 to 2.53 Å, where Ac had 6 O at 2.54 Å, and lies 0.3 Å off the site, and 2 O atoms have moved 0.7 Å off their sites, and two O have formed a bond of 1.50 Å. At a charge of +1 the defect has the localised hole. 78% of its orbital is on one O, with 7% on another O nearby. The first O's bond to W, of 1.95 Å, lengthens by 0.27 Å, its bond to Tm, of 2.24 Å, lengthens by 0.08 Å, and its bond to Gd, of 2.45 Å, lengthens by 0.12 Å.", "These energies put the crystal 65 meV per atom above its competing phases of other formulas, so it is taken as level with them, which narrows the chemical potentials' range or fixes them.", "At a charge of +1 the defect can capture an electron from the conduction-band bottom, which frees 3.68 eV. The atoms then move, by 5.9 amu^½ Å in mass-weighted distance, and give 1.49 eV to phonons, so the emission peaks at 2.19 eV. Of that relaxation, 0.38 eV is the correction for the cell's size, mostly for the ions' polarisation beyond it. The motion and its forces are only those within the cell. By the forces that set off that motion, the phonons' mean energy is 40 meV, and so the Huang–Rhys factor is 37. That makes the band 0.58 eV wide at half its height in the cold, and 0.72 eV at 300 K. The two states' parabolas cross 0.80 eV up, which is the classical barrier to capture without light. Any error in HSE06's gap passes into these energies. Stiff modes rule the phonons' mean energy, so the Huang–Rhys factor is a lower bound. This isn't the light of a transition within Gd's own d or f shells, which wasn't calculated. The electron is taken from its band's edge, though by this method it first traps itself in this crystal, by 0.66 eV, which would lower the zero-phonon line by as much. In our tests in GaN, this method's emission peaks were 0.15 to 0.9 eV too low.", "In VASP the 4f electrons of Gd are held in the core, so any band edge, level or trapping that they would bring is left out.", "A state at a charge of +3 isn't counted, since this method can't put a further, loosely held hole on the same footing as the trapped first one.", "By this method a hole also traps itself in the perfect crystal, by 0.78 eV, so no more than the rest of its depth binds it to the defect.", "O₂ is taken as no richer than at 1000 K and 1 bar, and all else is at 0 K. With the Fermi level near enough to the valence-band top its energy may be below zero, and if so it would form until it had pushed the Fermi level back. No growth is in equilibrium with so unstable a crystal. Its own atoms' chemical potentials are on average 0.07 eV higher than those that are used, and one element's may be many times that, which would shift the formation energies, but not the levels.", "The charge +1 came out stable by no more than this method's error, so it may not be stable at all. An electron that might trap itself beside it wasn't sought. This Gd has no valence electron left to give once the defect's charge is 0, so at +2 the further holes are on the host's atoms. Only the nearest neighbours are listed, so longer bonds may be left out. In such a compound of W, HSE06's gap may be too wide as well as too narrow, and the levels' depths err with it. The edges' error also passes into the formation energies of charged states, and of those with a shallow or localised carrier.", "At one or more charges, the potentials at the distant atoms, on which the correction for the supercell's size is aligned, disagree among themselves. So that correction is unusually uncertain there, and the values that it's likeliest to spoil aren't given.", "With two or more holes, this defect may have a lower structure than the search found, since the atoms around it can then bond or move in more ways than were tried. So the values that this is likeliest to change aren't given, and the others are for the structures that were found."]}, "run_times": {"this_property": ["Our DFT code, r²SCAN single point (9 atoms, 81 k-points): 8 s on 4 vCPUs (Intel Xeon).", "Our DFT code, r²SCAN single point, 5 runs (54 atoms, 1 k-point): from 12 s to 1.9 min (spin-polarised) on 16 vCPUs (Intel Xeon), summing to 6.2 min.", "Our DFT code, HSE06 single point with band energies (9 atoms, 4×4×4 k-mesh, bands at 1 k-point): 1.9 min on 16 vCPUs (Intel Xeon).", "Our DFT code, r²SCAN single point with band energies (9 atoms, 150 k-points, bands at 4 k-points): 15 s on 4 vCPUs (Intel Xeon).", "Our DFT code, r²SCAN DFPT Γ-point phonons, permittivity and Born charges with their ground state (9 atoms, 81 k-points, 160-point k-mesh for the field's response in a reduced basis, 432-point k-mesh for the sum of the electric susceptibility): 3.6 min on 16 vCPUs (Intel Xeon).", "pydefect, finite-size charge corrections, 23 runs: 2 to 4 s each on 4 vCPUs (AMD EPYC), summing to 63 s.", "Its runs, timed or not, include those on the perfect crystal, and any on an element, but not those behind its hull of competing phases."]}}